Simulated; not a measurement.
{"formula": "Ba4IrAu", "space_group": "C2/c", "property": "relaxed structure and formation energy", "method": {"name": "r²SCAN+rVV10", "program": "our DFT code", "known_error": "On layered crystals in our tests, it missed measured formation enthalpies by 0.08 eV per atom and volumes by 1.9% on average. Its competing phases and elements may have used any of our builds. Put on one zero, their energies agreed within 0.13 meV per atom in nine of ten, but about one magnetic run in fifty ended in another state."}, "notes": ["A learned potential took the relaxation's first steps, and DFT finished it. No distortion of lower symmetry was looked for, except any that an order of spins or orbitals brings, so the crystal may be unstable against one.", "The values with spin–orbit coupling rest on a further run, with no atom moved and the spins started along c. All the others leave it out. In our tests on six compounds, our DFT code and VASP differed by 0.01 eV per atom on average in the coupling's effect on the formation energy.", "The hull is built from a list of measured and predicted phases of these elements, in the same method. Most of those were relaxed by a learned potential and then loosely by DFT, which in a few left the potential's cell as it was.", "In our tests the cohesive energies of 22 transition metals missed by 0.4 eV per atom on average, and a compound carries its elements' errors in proportion.", "The states at the Fermi level are averaged over about 0.1 eV.", "A label such as Ba1 counts that element's sites, in the structure's order.", "The formation energy is relative to bcc Ba, fcc Ir and fcc Au.", "Our list of phases has no other structure of this formula, so none was compared.", "r²SCAN+rVV10 can give a metal moments that are too large, or that the real one lacks, and can choose the wrong order."], "caution": "Some of these results are doubtful; see the notes after them.", "structure": {"cell": {"a": 9.314, "b": 17.881, "c": 7.809, "beta": 125.83}, "sites": [["Ba", "8f", 0.2308, 0.184, 0.2483], ["Ba", "8f", 0.2302, 0.0521, 0.7295], ["Ir", "4e", 0, 0.0767, 0.25], ["Au", "4e", 0, 0.5714, 0.25]], "relaxed_in": "r²SCAN+rVV10", "before_relaxation": {"source": "a calculated one from the Alexandria database", "space_group": "C2/c", "cell": {"a": 9.51, "b": 18.152, "c": 7.967, "beta": 125.79}, "sites": [["Ba", "8f", 0.2276, 0.1842, 0.2441], ["Ba", "8f", 0.2307, 0.0515, 0.7303], ["Ir", "4e", 0, 0.0743, 0.25], ["Au", "4e", 0, 0.5733, 0.25]]}}, "values": {"formation_energy_eV_per_atom": -0.344, "energy_above_hull_meV_per_atom": 43, "cohesive_energy_eV_per_atom": 3.73, "band_gap_eV": 0.0, "states_at_fermi_level_per_eV_per_atom": 0.55, "unenhanced_sommerfeld_coefficient_mJ_per_K2_per_mol_of_atoms": 1.29, "density_g_per_cm3": 5.91, "volume_Å3_per_atom": 43.93, "magnetic_order": "ferromagnetic", "kind_of_order_is_decided_in_this_method": false, "net_moment_μB_per_formula_unit": 0.46, "formation_energy_with_spin_orbit_eV_per_atom": -0.315, "band_gap_with_spin_orbit_eV": 0.0, "states_at_fermi_level_with_spin_orbit_per_eV_per_atom": 0.54, "dimensions_of_bonding": 2, "is_polar": false, "nearest_neighbours_Å": {"Ba–Ir": 2.89, "Ba–Au": 3.21}, "neighbours": {"Ba1": "1 Ir at 2.89 Å and 1 Au at 3.21 Å (Ir–Ba–Au 100°)", "Ba2": "2 Ir at 3.07 and 3.21 Å and 2 Au at 3.28 and 3.32 Å", "Ir": "6 Ba (2 at 2.89, 2 at 3.07 and 2 at 3.21 Å) [octahedron, uneven bonds, angles 81 to 97°]", "Au": "6 Ba (2 at 3.21, 2 at 3.28 and 2 at 3.32 Å) [octahedron, angles 81 to 102°]"}, "lowest_mixture_of_other_formulas": [{"formula": "Ba3Au2", "space_group": "R-3", "share_of_atoms": 0.417, "formation_energy_eV_per_atom": -0.629, "structure_is_from": "the Materials Project"}, {"formula": "Ba6Ir", "space_group": "Pnma", "share_of_atoms": 0.326, "formation_energy_eV_per_atom": -0.159, "structure_is_from": "Alexandria"}, {"formula": "Ba8Ir7", "space_group": "P-6m2", "share_of_atoms": 0.257, "formation_energy_eV_per_atom": -0.282, "structure_is_from": "our own calculations"}], "energy_above_that_mixture_meV_per_atom": 43}, "notes_on_the_results": {"notes": ["A rougher run with slight opposed spins ended close enough in energy to parallel spins that those may not be the lowest, so the kind of order isn't decided.", "The strongest bonds, judged by their lengths, form layers, and the shortest contact between those is Ba–Ba at 4.42 Å.", "The Ba–Ba contact of 4.42 Å isn't counted as a bond, but is at most 5% longer than the bonds in Ba metal, so the crystal's bonding may well be three-dimensional after all."]}, "run_times": {"relaxation_and_ground_state": ["The learned potential PET-MAD, first guess at the structure, which DFT may not use (12 atoms): 20 s on 4 vCPUs (AMD EPYC).", "Our DFT code, r²SCAN+rVV10 single point (12 atoms, 16 k-points, spin-polarised): 33 s on 4 vCPUs (AMD EPYC).", "Our DFT code, r²SCAN+rVV10 single point, 8 runs (light settings): from 8 s (12 atoms, 60 k-points) to 79 s (24 atoms, 30 k-points, spin-polarised) on 16 vCPUs (AMD EPYC), summing to 4.9 min.", "Our DFT code, r²SCAN+rVV10 relaxation, 3 runs (12 atoms): from 28 s (189 k-points, 4 steps) to 70 s (189 k-points, spin-polarised, 4 steps) on 16 vCPUs (AMD EPYC), summing to 2.6 min.", "Our DFT code, r²SCAN+rVV10 single point with band energies (12 atoms, 189 k-points, bands at 153 k-points, spin-polarised): 81 s on 16 vCPUs (AMD EPYC).", "Our DFT code, r²SCAN+rVV10 single point with density of states (12 atoms, 40 k-points, 320-point k-mesh for the density of states, spin-polarised): 34 s on 16 vCPUs (AMD EPYC).", "Our DFT code, r²SCAN+rVV10+SOC single point with density of states (12 atoms, 40 k-points, 320-point k-mesh for the density of states): 1.9 min on 16 vCPUs (AMD EPYC).", "Together these used 3.1 vCPU-hours."]}}